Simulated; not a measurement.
{"formula": "Np2SnCl8", "space_group": "C2/m", "property": "effective masses", "method": {"name": "r²SCAN+rVV10 without spin–orbit coupling or phonons, as the bare bands' conductivity masses, averaged over each edge's carriers at 300 K", "program": "The DFT code and BoltzTraP2 26.3.1"}, "notes": ["A carrier's mass is the harmonic mean over directions.", "The distance to the next band is the least at one k-point, among the states within 0.1 eV of the edge.", "A density-of-states mass is that of one band with both spins which would hold as many carriers.", "The moments are held in their order, which a real crystal may have lost at 300 K. Another order, even of nearly the same energy, can halve or double a heavy mass.", "Values are capped at 50 mₑ. A heavier mass is only rough, and the interpolation's noise can make it far too light.", "In reality an actinide's 5f bands are much changed by spin–orbit coupling and by correlation, which are left out, so the figures for any edge that is made of them are only a rough guide.", "Coordinates of k are in the reciprocal axes of the conventional cell.", "The remaining notes are on the crystal's structure and ground state.", "A partly filled 5f shell has several states in r²SCAN, and a calculation can end in one that is up to 0.1 eV per atom above the lowest, with another gap and another ranking of the magnetic orders.", "The ground state's moments on neptunium are the spins alone, without the orbital moments that spin–orbit coupling brings. The real moments on neptunium, and their order, may be quite different, or they may vanish.", "r²SCAN puts the filled 5f levels of neptunium too high and the empty ones too low, so the real gap may be much wider than r²SCAN's, as it was by 1.5 to 2 eV in our tests of three dioxides.", "With spin–orbit coupling a gap in r²SCAN+rVV10 is usually too narrow, so it needn't be nearer the real one than the gap without.", "r²SCAN+rVV10 can choose the wrong magnetic order, or give one to a crystal that really has none."], "caution": "Some of these results are doubtful; see the notes after them.", "structure": {"cell": {"a": 20.125, "b": 4.078, "c": 7.14, "beta": 88.08}, "sites": [["Np", "4i", 0.3378, 0, 0.6662], ["Sn", "2a", 0, 0, 0], ["Cl", "4i", 0.1087, 0, 0.5522], ["Cl", "4i", 0.1429, 0, 0.05], ["Cl", "4i", 0.2661, 0, 0.3164], ["Cl", "4i", 0.4785, 0, 0.7391]], "relaxed_in": "r²SCAN+rVV10", "starting_structure": "a calculated one from the Alexandria database"}, "values": {"electron_mass_mₑ": 7.9, "electron_masses_by_direction_mₑ": {"along b": 3.3, "at 19° from [10−1]": 18, "at 32° from [101]": "over 50"}, "electron_mass_within_layers_mₑ": 6.1, "electron_density_of_states_mass_mₑ": 5.3, "effective_density_of_conduction_states_at_300_K_per_cm3": 3.1e+20, "conduction_bottom_at": "near k = (0.49, 0, 0.17)", "distance_to_the_next_conduction_band_of_its_spin_eV": 0.01, "distance_to_the_conduction_bottom_of_the_other_spin_eV": 0.32, "hole_mass_mₑ": 8.8, "hole_masses_by_direction_mₑ": {"along b": 3.3, "at 24° from [101]": 32, "at 27° from [10−1]": "over 50"}, "hole_mass_within_layers_mₑ": 6.1, "hole_density_of_states_mass_mₑ": 9.5, "effective_density_of_valence_states_at_300_K_per_cm3": 7.3e+20, "valence_top_at": "near k = (0.25, 0.1, 0.43)", "distance_to_the_next_valence_band_of_its_spin_eV": 0.0, "distance_to_the_valence_top_of_the_other_spin_eV": 1.31}, "ground_state": {"method": "r²SCAN+rVV10", "program": "dft", "energy_above_hull_meV_per_atom": 67, "magnetic_order": "ferromagnetic", "kind_of_order_is_decided_in_this_method": false}, "notes_on_the_results": {"notes": ["Electrons, whose edge lies at a point near k = (0.49, 0, 0.17): 3.26 mₑ along b, 17.7 at 19° from [10−1] and 62 at 32° from [101], with a harmonic mean of 7.90. Within the layers the mass runs from 3.26 mₑ along b to 51 at 15° from [101], with a harmonic mean of 6.12, or 6.11 with the heavier counted as 50. Their density-of-states mass, that of one band with both spins which would hold as many carriers as all their valleys do, is 5.34 mₑ. At the edge's own wavevector, the next band of its spin lies 0.09 eV higher. Among the states within 0.1 eV of the edge, that vertical distance falls to about 0.01 eV. The other spin's edge lies about 0.32 eV higher.", "Holes, whose edge lies at a point near k = (0.25, 0.1, 0.43): 3.34 mₑ along b, 32.5 at 24° from [101] and 89 at 27° from [10−1], with a harmonic mean of 8.79. Within the layers the mass runs from 3.34 mₑ along b to 33.0 at 15° from [101], with a harmonic mean of 6.07. Their density-of-states mass, that of one band with both spins which would hold as many carriers as all their valleys do, is 9.49 mₑ. At the edge's own wavevector, the next band of its spin lies 0.07 eV lower. Among the states within 0.1 eV of the edge, that vertical distance falls to zero. The other spin's edge lies about 1.31 eV lower.", "HSE06 puts the conduction bottom at Γ, so the electrons' masses may differ from these.", "The gap of these bands, 1.74 eV, is well under HSE06's, 3.02, so their edges may be other states than the real ones, or have other shapes.", "The remaining notes are on the crystal's structure and ground state.", "The magnetic order is undecided, since the lowest states are too close to rank with confidence.", "The gap depends on the order: in r²SCAN+rVV10 and on the same k-points, another state, with opposed spins and no net moment, has a gap that is 0.16 eV wider."], "on_the_method": {"known_error": "We have no test on magnets or on bands as narrow as its electrons' and holes', whose masses depend strongly on the functional, and whose real carriers often hop as small polarons."}}, "run_times": {"this_property": ["r²SCAN+rVV10 single point with band energies, 6 runs (11 atoms, 144 k-points, spin-polarised): from 68 s (bands at 320 k-points) to 2.9 min (bands at 214 k-points) on 16 vCPUs, summing to 11 min.", "BoltzTraP2, band interpolation and Boltzmann transport (11 atoms, 16 bands, 312 irreducible k-points): 8 s on 4 vCPUs (Intel Xeon).", "Together these used 2.9 vCPU-hours."]}}